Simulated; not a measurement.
{"formula": "Y2CuZn", "space_group": "P4/mmm", "property": "electric field gradients and quadrupole couplings", "method": {"name": "r²SCAN", "program": "dft", "known_error": "In our tests on 74 crystals, 83 quadrupole couplings of various elements lay typically 10% from the measured ones, and within 25% four times in five, though small ones can be far off."}, "notes": ["The gradients are for atoms at rest. Vzz is the tensor's principal value of largest size. A coupling is the size of eQVzz/h, for the isotope's tabulated quadrupole moment Q (Stone, IAEA, INDC(NDS)-0833, 2021)."], "caution": "Some of these results are doubtful; see the notes after them.", "structure": {"cell": {"a": 4.964, "c": 3.524}, "sites": [["Y", "2e", 0, 0.5, 0.5], ["Cu", "1a", 0, 0, 0], ["Zn", "1c", 0.5, 0.5, 0]], "relaxed_in": "r²SCAN", "starting_structure": "a calculated one from the Alexandria database"}, "values": {"sites": {"Y": {"Vzz_1e21_V_per_m2": -0.26, "asymmetry": 0.16}, "Cu": {"Vzz_1e21_V_per_m2": 0.74, "asymmetry": 0.0, "Vzz_axis": "along c", "isotope": "63Cu", "quadrupole_coupling_size_MHz": 3.94, "highest_NQR_line_MHz": 1.97}, "Zn": {"Vzz_1e21_V_per_m2": -0.73, "asymmetry": 0.0, "isotope": "67Zn", "quadrupole_coupling_size_MHz": 2.15, "highest_NQR_line_MHz": 0.645}}}, "ground_state": {"method": "r²SCAN", "program": "dft", "energy_above_hull_meV_per_atom": 20, "magnetic_order": "none"}, "notes_on_the_results": {"notes": ["By Löwdin's projections, Cu's d orbitals hold 9.71 electrons, and dxy + dx²−y² − (dxz + dyz)/2 − dz² is 0.00, with z along the axis of Vzz. These counts move charge from anions to cations, so they compare only between sites with like neighbours, and to about 0.03 electron. A positive imbalance makes Vzz more positive, but uneven p orbitals, which aren't counted, often outweigh it.", "At Y and Zn, a coarser mesh of k-points may change the gradient by up to a quarter, or by 0.04 × 10²¹ V/m² where it is small.", "The remaining notes are on the crystal's structure and ground state.", "Another structure of this formula, one built by analogy with a form of Tb₂CuZn, in space group P4/mmm too but with its atoms arranged differently, lies 6 meV per atom below the crystal."]}, "run_times": {"this_property": ["r²SCAN single point with electric field gradients (4 atoms, 11,264 k-points): 22 s on 16 vCPUs (Intel Xeon).", "r²SCAN single point with electric field gradients (4 atoms, 4,536 k-points): 43 s on 4 vCPUs (Intel Xeon).", "r²SCAN single point (4 atoms, 2,420 k-points): 39 s on 4 vCPUs (Intel Xeon).", "Together these used 11 vCPU-minutes."]}}